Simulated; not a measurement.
{"formula": "RbAuF6", "space_group": "R-3", "property": "orbital make-up of the electronic states", "method": {"name": "r²SCAN, with Löwdin's projections of the states", "program": "our DFT code", "known_error": "In our tests on 61 crystals, our DFT code and VASP agreed within 0.05 eV on a centre and 1 point on a share nine times in ten, but another choice of orbitals often changes a share by 10 to 60% of itself, and typically moves a centre by 0.1 eV, or by 0.3 for an early metal's d and 0.7 for a metal's p."}, "notes": ["Our DFT code projects the states on free atoms' orbitals, made orthogonal by Löwdin's method, and our own script averages over energy, so counts and shares are approximate.", "A shell's centre is the mean energy of the middle 80% of its filled states, over all its element's atoms, and its marks are the means around their 10% and 90% points. Its count includes its share of the bonds, so a formally empty shell has one too.", "What a shell has below the lowest energy that is counted, as in the 2s bands of N, O and F, is left out, so its count can be short.", "Energies are from the valence-band top, and states are counted down to −12 eV, or −17 for Rb 4p. A shell may have gaps between its marks, so its centre is a mean and needn't be a level. Weight in a distant band can pull a mark far out, and the centre too.", "The shares of the highest filled and the lowest empty state are means over any states that are degenerate with them. Those within 0.3 eV can differ, since a flatter band nearby can outweigh that state.", "The rest of the states lies in shells that aren't named, such as most elements' outer s, or in no orbital, as between the atoms. Most metals' empty p shells aren't projected on, so their neighbours' counts and shares take in part of that weight.", "These states are calculated without spin–orbit coupling, which would split Au 5d and Rb 4p.", "The remaining notes are on the crystal's structure and ground state.", "In our tests on compounds of Rh, Ir, Pd, Pt or Au with oxygen or a halogen, the gap in r²SCAN was typically 30 to 50% narrower than HSE06's, which may itself be too wide."], "values": {"filled_shells": {"Rb 4p": {"electrons_per_atom": 6.0, "centre_eV": -6.5, "lower_mark_eV": -6.8, "upper_mark_eV": -5.8}, "Au 5d": {"electrons_per_atom": 7.9, "centre_eV": -4.94, "lower_mark_eV": -6.6, "upper_mark_eV": -0.3}, "F 2p": {"electrons_per_atom": 5.5, "centre_eV": -1.97, "lower_mark_eV": -5.2, "upper_mark_eV": -0.5}}, "shares_within_0.3_eV_of_the_valence_band_top_percent": {"F 2p": 74, "Au 5d": 25, "the rest": 1}, "shares_within_0.3_eV_of_the_conduction_band_bottom_percent": {"F 2p": 55, "Au 5d": 41, "the rest": 4}, "shares_of_the_highest_filled_state_percent": {"F 2p": 75, "Au 5d": 24, "the rest": 1}, "shares_of_the_lowest_empty_state_percent": {"F 2p": 54, "Au 5d": 42, "the rest": 5}}, "structure": {"cell": {"a": 7.623, "c": 7.556}, "sites": [["Rb", "3a", 0, 0, 0], ["Au", "3b", 0, 0, 0.5], ["F", "18f", 0.0558, 0.2234, 0.6505]], "relaxed_in": "r²SCAN", "starting_structure": "a calculated one from the Materials Cloud three-dimensional crystals database, as copied in the data set Massive Atomic Diversity"}, "ground_state": {"method": "r²SCAN", "program": "our DFT code", "energy_above_hull_meV_per_atom": 0, "magnetic_order": "none"}, "notes_on_the_results": {"notes": ["The highest energy at which Rb 4p holds most of the states is −5.94 eV, and the next band begins 0.30 eV above that."]}, "run_times": {"this_property": ["Our DFT code, r²SCAN single point with density of states (8 atoms, 5×5×5 k-mesh, 11×11×11 k-mesh for the density of states): 8 s on 16 vCPUs (AMD EPYC)."]}}